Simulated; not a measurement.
{"formula": "Ti4FeRh", "space_group": "P4/mmm", "property": "relaxed structure and formation energy", "method": {"name": "r²SCAN", "program": "dft", "known_error": "On magnetic metals in our tests, it missed measured formation enthalpies by 0.08 eV per atom and volumes by 2% on average. Its competing phases and elements may have used any of our builds. Put on one zero, their energies agreed within 0.13 meV per atom in nine of ten, but about one magnetic run in fifty ended in another state."}, "notes": ["A learned potential took the relaxation's first steps, and DFT finished it. No distortion of lower symmetry was looked for, except any that an order of spins or orbitals brings, so the crystal may be unstable against one.", "The hull is built from a list of measured and predicted phases of these elements, in the same method. Most of those were relaxed by a learned potential and then loosely by DFT, which in a few left the potential's cell as it was.", "In our tests the cohesive energies of 22 transition metals missed by 0.4 eV per atom on average, and a compound carries its elements' errors in proportion.", "The states at the Fermi level are averaged over about 0.1 eV.", "A label such as Ti1 counts that element's sites, in the structure's order.", "The formation energy is relative to ω-Ti (lower in r²SCAN than its usual form), ferromagnetic bcc Fe and fcc Rh.", "Our list of phases has no other structure of this formula, so none was compared.", "r²SCAN puts the magnetic metals Cr, Fe and Co too low in energy beside many of their compounds, so one that has been made can seem unstable, most of all where that element is among its competing phases. In our tests, the formation energies of CoSb, Co₂P, Zr₂Co, HfCo₂, FeGe, FeSi and Cr₃Si lay about 0.1 to 0.2 eV per atom above measured ones, but those of Pt's alloys with Cr or Fe (CrPt₃, FePt, FePt₃ and Fe₃Pt) lay about as far below."], "caution": "Some of these results are doubtful; see the notes after them.", "structure": {"cell": {"a": 3.022, "c": 9.654}, "sites": [["Ti", "2g", 0, 0, 0.3356], ["Ti", "2h", 0.5, 0.5, 0.1495], ["Fe", "1a", 0, 0, 0], ["Rh", "1d", 0.5, 0.5, 0.5]], "relaxed_in": "r²SCAN", "before_relaxation": {"source": "a calculated one from the Open Quantum Materials Database", "space_group": "P4/mmm", "cell": {"a": 3.024, "c": 9.614}, "sites": [["Ti", "2g", 0, 0, 0.3344], ["Ti", "2h", 0.5, 0.5, 0.1505], ["Fe", "1a", 0, 0, 0], ["Rh", "1d", 0.5, 0.5, 0.5]]}}, "values": {"formation_energy_eV_per_atom": -0.369, "energy_above_hull_meV_per_atom": 41, "cohesive_energy_eV_per_atom": 5.18, "band_gap_eV": 0.0, "states_at_fermi_level_per_eV_per_atom": 0.71, "unenhanced_sommerfeld_coefficient_mJ_per_K2_per_mol_of_atoms": 1.67, "density_g_per_cm3": 6.6, "volume_Å3_per_atom": 14.69, "magnetic_order": "ferrimagnetic", "kind_of_order_is_decided_in_this_method": false, "net_moment_μB_per_formula_unit": 0.19, "dimensions_of_bonding": 3, "is_polar": false, "nearest_neighbours_Å": {"Ti–Fe": 2.58, "Ti–Rh": 2.66}, "neighbours": {"Ti1": "4 Rh at 2.66 Å and 9 Ti (4 at 2.79, 4 at 3.02 and 1 at 3.17 Å)", "Ti2": "4 Fe at 2.58 Å and 9 Ti (4 at 2.79, 1 at 2.89 and 4 at 3.02 Å)", "Fe": "8 Ti at 2.58 Å and 4 Fe at 3.02 Å", "Rh": "8 Ti at 2.66 Å and 4 Rh at 3.02 Å"}, "lowest_mixture_of_other_formulas": [{"formula": "Ti2Rh", "space_group": "I4/mmm", "share_of_atoms": 0.5, "formation_energy_eV_per_atom": -0.667, "structure_is_from": "the Materials Project"}, {"formula": "TiFe", "space_group": "Pm-3m", "share_of_atoms": 0.333, "formation_energy_eV_per_atom": -0.228, "structure_is_from": "the Materials Project"}, {"formula": "Ti", "share_of_atoms": 0.167}], "energy_above_that_mixture_meV_per_atom": 41}, "notes_on_the_results": {"notes": ["The relaxed crystal is itself among the listed phases, one from OQMD.", "The magnetic order is undecided, since the lowest states are too close to rank with confidence. DFT often gives a metal weak moments that the real one lacks, so this one's may not be real."]}, "run_times": {"relaxation_and_ground_state": ["The learned potential PET-OMat, first guess at the structure, which DFT may not use (6 atoms): 10 s on 4 vCPUs (Intel Xeon).", "r²SCAN single point, 15 runs: from 8 s (6 atoms, 384 k-points, light settings) to 49 s (12 atoms, 200 k-points, spin-polarised, light settings) on 4 vCPUs (AMD EPYC), summing to 5.7 min.", "r²SCAN single point, 3 runs (spin-polarised): from 25 s (12 atoms, 512 k-points) to 29 s (24 atoms, 96 k-points, light settings) on 16 vCPUs (AMD EPYC), summing to 81 s.", "r²SCAN relaxation (6 atoms, 432 k-points, 6 steps): 16 s on 4 vCPUs (AMD EPYC).", "r²SCAN relaxation, 6 runs (spin-polarised): from 18 s (6 atoms, 972 k-points, 5 steps) to 88 s (12 atoms, 242 k-points, 6 steps) on 16 vCPUs, summing to 3.5 min.", "r²SCAN single point, 5 runs (spin-polarised, light settings): from 25 s (6 atoms, 324 k-points) to 2.7 min (12 atoms, 200 k-points) on 4 vCPUs (AMD EPYC), summing to 5.4 min.", "r²SCAN single point with band energies (6 atoms, 1,024 k-points, bands at 234 k-points, spin-polarised): 17 s on 16 vCPUs (AMD EPYC).", "Together these used 2.1 vCPU-hours."]}}